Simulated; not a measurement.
{"formula": "CsCuZrS3", "space_group": "Cmcm", "property": "a U for most anions' p and metals' d shells, and the gap", "method": {"name": "ACBN0, starting from the crystal as relaxed in r²SCAN", "program": "Octopus 16.4; Quantum ESPRESSO 7.5", "run_in": "PBEsol+U by ACBN0", "as_run": ["Octopus calculated a U, less its J, for each shell below, from its own orbitals and occupations by ACBN0, self-consistently in PBEsol, without spin or spin–orbit coupling and with no atom moved."], "by_quantity": ["band gap: PBEsol with ACBN0's U's"], "in_general": "ACBN0 gives most anions' p shells and most metals' filled or filling d shells a U, from their Hartree–Fock energy, self-consistently in PBEsol without spin–orbit coupling. Its orbitals aren't orthogonalised, which can change gaps by 1 eV. A magnet starts from its ground state's order, and its orbitals' states aren't searched. On 67 crystals, four magnetic, our tests missed measured gaps by 0.5 eV on average, and by up to 2.4. Octopus calculates the U's and the bands, and Quantum ESPRESSO checks the gap with the same U's. Our own scripts read the gaps from them."}, "notes": ["Octopus calculated a U, less its J, for each shell below, from its own orbitals and occupations by ACBN0, self-consistently in PBEsol, without spin or spin–orbit coupling and with no atom moved.", "The band edges were sought on the k-mesh, and at the ground state's own edges and nearest valleys."], "structure": {"cell": {"a": 3.786, "b": 15.514, "c": 9.86}, "sites": [["Cs", "4c", 0, 0.258, 0.25], ["Cu", "4c", 0, 0.5338, 0.25], ["Zr", "4a", 0, 0, 0], ["S", "4c", 0, 0.9459, 0.25], ["S", "8f", 0, 0.3901, 0.5521]], "relaxed_in": "r²SCAN", "starting_structure": "a calculated one from the Alexandria database"}, "values": {"band_gap_by_ACBN0_in_eV": 0.95, "mean_U_of_the_most_electronegative_anion's_p_shell_by_ACBN0_in_eV": 2.3}, "notes_on_the_results": {"notes": ["Hubbard U: Cu 3d 3.07, Zr 4d 0.40, S1 3p 2.67 and S2 3p 2.16 eV. No other shell gets one. A state counts towards a U by its share on that shell, so the U is smaller, often by half, where the shell's band mixes with another.", "Band gap: those U's give 0.95 eV (Quantum ESPRESSO, which checks it, gives 0.94 eV). It is direct. In plain PBEsol, on the same structure, the gap is 0.60 eV."]}, "run_times": {"this_calculation": ["Octopus, PBEsol ACBN0 self-consistent DFT+U ground state with a second run without U (12 atoms, 16 k-points, 22×48×58 real-space grid): 18 min on 16 vCPUs (AMD EPYC)."]}}